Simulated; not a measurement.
{"formula": "GeNb(PO4)3", "space_group": "R3c", "property": "elastic stiffness", "method": {"name": "r²SCAN, from the stresses under small strains with the atoms relaxed, at 0 K", "program": "dft", "known_error": "In our tests of r²SCAN on semiconductors and insulators without moments, the bulk modulus was typically 6% from the measured one (167 crystals), and the shear modulus 4%, mostly too high (57)."}, "notes": ["The remaining notes are on the crystal's structure and ground state.", "In a wide-gap oxide of Ti, V, Nb, Ta, Mo or W, the gap in r²SCAN is typically 0 to 15% below the measured edge of absorption, by our tests."], "caution": "Some of these results are doubtful; see the notes after them.", "values": {"bulk_modulus_GPa": null, "shear_modulus_GPa": null, "young_modulus_GPa": null, "poisson_ratio": null, "elastically_stable": null, "elastic_constants_GPa": null, "density_g_per_cm3": 3.33}, "structure": {"cell": {"a": 8.474, "c": 21.699}, "sites": [["Ge", "6a", 0, 0, -0.0007], ["Nb", "6a", 0, 0, 0.2169], ["P", "18b", 0.0231, 0.2924, 0.104], ["O", "18b", 0.0166, 0.2045, 0.7625], ["O", "18b", 0.0523, 0.2049, 0.0472], ["O", "18b", 0.1606, 0.4732, 0.828], ["O", "18b", 0.193, 0.4747, 0.1131]], "relaxed_in": "r²SCAN", "starting_structure": "a calculated one from the Materials Project"}, "ground_state": {"method": "r²SCAN", "program": "dft", "energy_above_hull_meV_per_atom": 1, "magnetic_order": "none"}, "notes_on_the_results": {"notes": ["A strain of about 1% moves atoms by up to 0.16 Å, too far for the stresses to be taken as linear in it, so there are no reliable elastic constants. The crystal is very soft along that motion, or unstable. Atoms of the site O3, counting that element's sites in the structure's order, move furthest, one of them roughly along [021], under the strain ε₃ = −1%, ε₄ = +1.5% (x along a and y in the plane of a and b).", "A linear fit to the stresses all the same gives, in GPa, C₁₁ = 225, C₁₂ = 76.9, C₁₃ = 79.3, C₃₃ = 83.6, C₄₄ = 57.7, C₁₄ = −17.8 (atoms relaxed under strains of about 1%, x along a and y in the plane of a and b). Hill's mean of those gives a bulk modulus of 97.5 GPa and a shear modulus of 49.9 GPa. These numbers may be far off, and don't count as results."]}, "run_times": {"this_property": ["r²SCAN relaxation in a fixed cell for the elastic constants (34 atoms, 50 k-points, 8 steps): 35 s on 16 vCPUs (AMD EPYC).", "r²SCAN relaxation in a fixed cell for the elastic constants, 3 runs (34 atoms, 50 k-points): from 3.6 min (9 steps) to 4.0 min (12 steps) on 4 vCPUs, summing to 11 min.", "Together these used 55 vCPU-minutes."]}}